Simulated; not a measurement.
{"formula": "Bi2Sn2O7", "space_group": "Cc", "property": "spontaneous polarisation and its reversal", "method": {"name": "r²SCAN, by the Berry phase along a path from a relaxed non-polar structure, at 0 K", "program": "The DFT code, with our own scripts for that structure, the path, the branch and the barrier", "known_error": "In our tests on 22 ferroelectric phases, the polarisation at 0 K was typically 28% from the one measured at finite temperature and usually too high, by half or more in all five with barriers under 5 meV per atom. At worst it was 6.6 times the measured one in SrBi₂Ta₂O₉ and 3.5 times in Sn₂P₂S₆, or 1.9 and 2.3 times other published values, which we took up only after seeing those misses. No measurement tests the barrier or the field."}, "notes": ["The polarisation is the change from the reference, a non-polar structure halfway to the reversed crystal, on the one branch that the Berry phase follows over 6 points of a path from there to the crystal, which are interpolated and not relaxed. It is the charge that this route carries, and one that moves other atoms, or turns whole molecules, can give another size or the opposite sign.", "The components add as vectors along the cell's oblique axes, and so aren't projections.", "The reference was relaxed with its symmetry held, and is given with its own axes, origin and order of sites.", "The reference is the top of the path. Another route could be easier.", "The ideal field comes from the path's steepest slope of the energy against the polarisation, with the whole crystal turning over at once. Real crystals switch at far lower fields, by moving the walls between domains, if they don't break down first.", "References were sought only in the crystal's primitive cell. An antipolar order that needs a larger cell wasn't tried, and could lie far lower, even below the crystal.", "Where a cation has a lone pair, as Pb, Bi and Sn can, r²SCAN can greatly overstate the polar distortion, as it did in PbTiO₃ and Sn₂P₂S₆.", "The values leave out spin–orbit coupling.", "The remaining notes are on the crystal's structure and ground state.", "With spin–orbit coupling a gap in r²SCAN is usually too narrow, so it needn't be nearer the real one than the gap without."], "caution": "Some of these results are doubtful; see the notes after them.", "values": {"spontaneous_polarisation_μC_per_cm2": 4.4, "switching_barrier_upper_bound_meV_per_atom": 8.8, "polar_well_depth_upper_bound_meV_per_atom": 8.8, "ideal_switching_field_upper_bound_MV_per_cm": 35.5, "its_components_along_the_axes_μC_per_cm2": {"a": 1.2, "c": -3.8}, "quanta_between_branches_μC_per_cm2": {"a": 34.2, "c": 34.2}, "shifts_along_the_polarisation_Å": {"Bi1": 0.17, "Bi2": 0.13, "Bi3": 0.24, "Bi4": -0.22, "Sn1": 0.0, "Sn2": 0.03, "Sn3": -0.03, "Sn4": -0.06, "O1": 0.23, "O2": -0.09, "O3": -0.01, "O4": -0.15, "O5": 0.09, "O6": 0.04, "O7": -0.05, "O8": -0.03, "O9": -0.04, "O10": 0.03, "O11": -0.11, "O12": -0.04, "O13": -0.12, "O14": 0.25}, "reference_band_gap_eV": 3.09, "reference_energy_above_the_crystal_meV_per_atom": 8.8, "reference_structure": {"space_group": "R-3c", "cell": {"a": 7.538, "c": 37.171}, "sites": [["Bi", "6b", 0, 0, 0], ["Bi", "18e", 0.4563, 0, 0.25], ["Sn", "6a", 0, 0, 0.25], ["Sn", "18d", 0.5, 0, 0], ["O", "12c", 0, 0, 0.0624], ["O", "36f", 0.0605, 0.53, 0.8202], ["O", "36f", 0.066, 0.5165, 0.9455]]}}, "structure": {"cell": {"a": 13.201, "b": 7.563, "c": 13.179, "beta": 110.02}, "sites": [["Bi", "4a", 0, 0.0159, 0], ["Bi", "4a", 0.0426, 0.4739, 0.5024], ["Bi", "4a", 0.0578, 0.2458, 0.7663], ["Bi", "4a", 0.2814, 0.2075, 0.0367], ["Sn", "4a", 0.0277, 0.2474, 0.2673], ["Sn", "4a", 0.2762, 0.4955, 0.264], ["Sn", "4a", 0.2803, 0.251, 0.5205], ["Sn", "4a", 0.2811, -0.0007, 0.774], ["O", "4a", 0.1068, 0.2453, 0.9463], ["O", "4a", 0.1136, 0.4563, 0.2354], ["O", "4a", 0.1172, 0.2617, 0.432], ["O", "4a", 0.1174, 0.0389, 0.2416], ["O", "4a", 0.234, 0.2527, 0.7969], ["O", "4a", 0.2337, 0.4495, 0.6019], ["O", "4a", 0.2518, 0.045, 0.61], ["O", "4a", 0.3063, 0.2464, 0.223], ["O", "4a", 0.313, 0.0405, 0.4368], ["O", "4a", 0.323, 0.4377, 0.4277], ["O", "4a", 0.4397, 0.4476, 0.8131], ["O", "4a", 0.4408, 0.2738, 0.6073], ["O", "4a", 0.4425, 0.0571, 0.8162], ["O", "4a", 0.4777, 0.2552, 0.0673]], "relaxed_in": "r²SCAN", "starting_structure": "a calculated one from the Open Quantum Materials Database"}, "ground_state": {"method": "r²SCAN", "program": "dft", "energy_above_hull_meV_per_atom": 0, "magnetic_order": "none"}, "notes_on_the_results": {"notes": ["Those differ slightly, which adds to the error of any difference between the runs, and can by itself fail a check.", "The shifts of the crystal's sites run from the reference to the crystal, and are measured from the mean of the O atoms. The largest shift in any direction is 0.38 Å, of Bi.", "The path has a gap at every point that was calculated.", "Another reference, in space group C2/c, lies 22.4 meV per atom above the crystal. Its unrelaxed path's barrier is 22.4 meV per atom. It gives the same polarisation.", "The search went on to far references, which take a large shear, or a shift of over 1.2 Å for some atom or 0.56 Å as a root mean square, but any that DFT was given couldn't be relaxed, or changed too far as it relaxed.", "The remaining notes are on the crystal's structure and ground state.", "Learned potentials relaxed some other structures of this formula and put them higher, and DFT didn't calculate them, so one may still be lower.", "The ground state's band edges weren't searched for again with spin–orbit coupling, so its gap with that may be too wide.", "Without spin–orbit coupling, a wide gap in r²SCAN of an oxide of Bi is typically within about 10% of the measured edge of absorption."]}, "run_times": {"this_property": ["r²SCAN relaxation, 5 runs (44 atoms): from 23 s (64 k-points, 2 steps) to 33 s (18 k-points, 9 steps) on 16 vCPUs (AMD EPYC), summing to 2.2 min.", "r²SCAN single point with band energies, 4 runs (44 atoms, 18 k-points): from 27 s (bands at 48 k-points) to 38 s (bands at 40 k-points) on 16 vCPUs (AMD EPYC), summing to 2.2 min.", "r²SCAN single point with Berry-phase polarisation (44 atoms, 4×4×4 k-mesh): 3.2 min on 16 vCPUs (AMD EPYC).", "r²SCAN single point with Berry-phase polarisation, 11 runs (44 atoms, 4×4×4 k-mesh): 22 to 40 s each on 16 vCPUs (AMD EPYC), summing to 5.9 min.", "r²SCAN relaxation, unconverged (44 atoms, 18 k-points, 30 steps): 2.4 min on 16 vCPUs (AMD EPYC).", "r²SCAN single point (44 atoms, 60 k-points): 38 s on 16 vCPUs (AMD EPYC).", "Together these used 4.4 vCPU-hours."]}}